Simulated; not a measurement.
{"formula": "Tl3SbBr6", "space_group": "P4_2/m", "property": "spin–orbit splittings at the band edges", "method": {"name": "r²SCAN with spin–orbit coupling", "program": "dft", "known_error": "In our tests on 11 semiconductors with no atom heavier than tellurium, r²SCAN's split-off energies were typically 5% under the measured ones (in Carrier and Wei, arXiv:cond-mat/0403409), while its gaps are usually too narrow, and its spin splittings have had only one test against measurement (Sakano et al., arXiv:1205.3005)."}, "notes": ["The bands, and so the gap, were made self-consistent with spin–orbit coupling, with no atom moved.", "The crystal has an inversion, which with time reversal keeps every level twofold, so no band's spins are split.", "The remaining notes are on the crystal's structure and ground state.", "Without spin–orbit coupling, the gap in r²SCAN+rVV10 of a halide of Tl or Pb is typically about 10% too narrow.", "With spin–orbit coupling a gap in r²SCAN+rVV10 is usually too narrow, so it needn't be nearer the real one than the gap without."], "caution": "The crystal's structure or ground state is in some doubt; see the notes after the results.", "structure": {"cell": {"a": 9.213, "c": 7.619}, "sites": [["Tl", "2a", 0, 0, 0], ["Tl", "4j", 0.4121, 0.2313, 0], ["Sb", "2c", 0, 0.5, 0], ["Br", "4j", 0.2973, 0.5664, 0], ["Br", "8k", 0.0659, 0.2943, 0.2569]], "relaxed_in": "r²SCAN+rVV10", "starting_structure": "a guess, made by putting other elements into another crystal's structure, and relaxing or resizing it with learned potentials"}, "values": {"r²SCAN_gap_without_the_coupling_eV": 2.32, "r²SCAN_gap_with_the_coupling_eV": 1.98, "valence_top_at": "X", "conduction_bottom_at": "Γ", "valence_spin_splitting_meV": 0, "valence_spin_splitting_coefficient_α_eV_Å": 0, "conduction_spin_splitting_meV": 0, "conduction_spin_splitting_coefficient_α_eV_Å": 0}, "ground_state": {"method": "r²SCAN+rVV10", "program": "dft", "energy_above_hull_meV_per_atom": 1, "magnetic_order": "none"}, "notes_on_the_results": {"notes": ["Without the coupling, the conduction edge at Γ has three levels within 214 meV. With it, the second pair of levels there lies 404 meV higher than the first, and the third 615 meV higher. The closest fit to one threefold level has a split-off energy of 478 meV. That doesn't count as a value, since the fit misses one of the levels by 47 meV.", "Without the coupling, the valence edge isn't a threefold level that lies clear of the other bands, so it gets no split-off energy.", "The remaining notes are on the crystal's structure and ground state.", "Learned potentials relaxed some other structures of this formula and put them higher, and DFT didn't calculate them, so one may still be lower."]}, "run_times": {"this_property": ["r²SCAN single point (20 atoms, 3×3×3 k-mesh): 11 s on 4 vCPUs (Intel Xeon).", "r²SCAN single point (20 atoms, 72 k-points): 8 s on 16 vCPUs (Intel Xeon).", "r²SCAN single point with band energies, 3 runs (20 atoms, 3×3×3 k-mesh): from 11 s (bands at 35 k-points) to 33 s (bands at 31 k-points) on 16 vCPUs (Intel Xeon), summing to 63 s.", "r²SCAN+SOC single point with band energies (20 atoms, 3×3×3 k-mesh, with a search for the band edges): 18 min on 16 vCPUs (Intel Xeon).", "Together these used 5.2 vCPU-hours."]}}